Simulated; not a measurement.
{"formula": "BaMg7Al5", "space_group": "Imm2", "property": "relaxed structure and formation energy", "method": {"name": "r²SCAN", "program": "dft", "known_error": "On alloys and other crystals with few anions or none in our tests, it missed measured formation enthalpies by 0.05 eV per atom and volumes by 1.5% on average. Its competing phases and elements may have used any of our builds. Put on one zero, their energies agreed within 0.13 meV per atom in nine of ten, but about one magnetic run in fifty ended in another state."}, "notes": ["A learned potential took the relaxation's first steps, and DFT finished it. No distortion of lower symmetry was looked for, except any that an order of spins or orbitals brings, so the crystal may be unstable against one.", "The hull is built from a list of measured and predicted phases of these elements, in the same method. Most of those were relaxed by a learned potential and then loosely by DFT, which in a few left the potential's cell as it was.", "The states at the Fermi level are averaged over about 0.1 eV.", "A label such as Mg1 counts that element's sites, in the structure's order.", "The formation energy is relative to bcc Ba, hcp Mg and fcc Al.", "Our list of phases has no other structure of this formula, so none was compared."], "values": {"formation_energy_eV_per_atom": -0.089, "energy_above_hull_meV_per_atom": 22, "cohesive_energy_eV_per_atom": 2.55, "band_gap_eV": 0.0, "states_at_fermi_level_per_eV_per_atom": 0.38, "unenhanced_sommerfeld_coefficient_mJ_per_K2_per_mol_of_atoms": 0.89, "density_g_per_cm3": 2.59, "volume_Å3_per_atom": 21.85, "magnetic_order": "none", "dimensions_of_bonding": 3, "is_polar": true, "nearest_neighbours_Å": {"Al–Al": 2.82, "Mg–Al": 2.89, "Mg–Mg": 2.92, "Ba–Mg": 3.5}, "neighbours": {"Ba": "10 Mg at 3.50 to 3.65 Å and 10 Al (2 at 3.60, 4 at 3.77 and 4 at 3.86 Å)", "Mg1": "7 Mg (1 at 2.95, 2 at 3.21 and 4 at 3.50 Å), 6 Al (4 at 3.02 and 2 at 3.10 Å) and 1 Ba at 3.50 Å", "Mg2": "9 Mg at 2.95 to 3.52 Å, 4 Al at 3.09 Å and 1 Ba at 3.58 Å", "Mg3": "4 Al at 2.92 Å, 6 Mg (2 at 3.11 and 4 at 3.13 Å) and 2 Ba at 3.65 Å [distorted icosahedron]", "Mg4": "5 Al (2 at 2.89, 2 at 2.91 and 1 at 3.12 Å), 5 Mg at 3.13 to 3.21 Å and 2 Ba at 3.56 Å [distorted icosahedron]", "Mg5": "8 Mg at 2.92 to 3.52 Å, 5 Al (2 at 3.02 and 3 at 3.10 Å) and 1 Ba at 3.54 Å", "Al1": "4 Al at 2.85 Å, 6 Mg (4 at 3.10 and 2 at 3.12 Å) and 2 Ba at 3.60 Å [distorted icosahedron]", "Al2": "3 Al (1 at 2.82, 1 at 2.84 and 1 at 2.85 Å), 7 Mg at 2.89 to 3.10 Å and 2 Ba at 3.77 and 3.86 Å [icosahedron]"}, "lowest_mixture_of_other_formulas": [{"formula": "Mg", "share_of_atoms": 0.423}, {"formula": "BaAl4", "space_group": "I4/mmm", "share_of_atoms": 0.385, "formation_energy_eV_per_atom": -0.28, "structure_is_from": "the Materials Project"}, {"formula": "Mg3Al2", "space_group": "P4_132", "share_of_atoms": 0.192, "formation_energy_eV_per_atom": -0.018, "structure_is_from": "OQMD"}], "energy_above_that_mixture_meV_per_atom": 22}, "structure": {"cell": {"a": 5.663, "b": 10.002, "c": 10.031}, "sites": [["Ba", "2a", 0, 0, 0], ["Mg", "2a", 0, 0, 0.3485], ["Mg", "2a", 0, 0, 0.6427], ["Mg", "2b", 0, 0.5, 0.2704], ["Mg", "4d", 0, 0.2845, 0.497], ["Mg", "4d", 0, 0.3539, 0.9939], ["Al", "2b", 0, 0.5, 0.7217], ["Al", "8e", 0.2493, 0.2542, 0.7466]], "relaxed_in": "r²SCAN", "before_relaxation": {"source": "a calculated one from the Alexandria database", "space_group": "Imm2", "cell": {"a": 5.669, "b": 10.069, "c": 10.113}, "sites": [["Ba", "2a", 0, 0, 0], ["Mg", "2a", 0, 0, 0.3479], ["Mg", "2a", 0, 0, 0.6428], ["Mg", "2b", 0, 0.5, 0.2714], ["Mg", "4d", 0, 0.2859, 0.4966], ["Mg", "4d", 0, 0.3536, 0.9935], ["Al", "2b", 0, 0.5, 0.7187], ["Al", "8e", 0.2498, 0.254, 0.7461]]}}, "notes_on_the_results": {"notes": ["The relaxed crystal is itself among the listed phases, one from Alexandria.", "No moments survive from a start with parallel spins."]}, "run_times": {"relaxation_and_ground_state": ["The learned potential PET-MAD, first guess at the structure, which DFT may not use (13 atoms): 18 s on 4 vCPUs (AMD EPYC).", "r²SCAN single point, 3 runs (13 atoms): from 9 s (108 k-points, light settings) to 22 s (32 k-points, spin-polarised) on 4 vCPUs (AMD EPYC), summing to 49 s.", "r²SCAN single point (13 atoms, 320 k-points): 9 s on 16 vCPUs (AMD EPYC).", "r²SCAN relaxation, 2 runs (13 atoms): 11 s (144 k-points, 4 steps) and 17 s (320 k-points, 5 steps) on 16 vCPUs (AMD EPYC).", "r²SCAN single point with band energies (13 atoms, 160 k-points, bands at 136 k-points): 18 s on 16 vCPUs (AMD EPYC).", "Together these used 19 vCPU-minutes."]}}